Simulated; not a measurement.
{"formula": "ScNiAs2", "space_group": "I4/mmm", "property": "orbital make-up of the electronic states", "method": {"name": "r²SCAN, with Löwdin's projections of the states", "program": "our DFT code", "known_error": "In our tests on 61 crystals, our DFT code and VASP agreed within 0.05 eV on a centre and 1 point on a share nine times in ten, but another choice of orbitals often changes a share by 10 to 60% of itself, and typically moves a centre by 0.1 eV, or by 0.3 for an early metal's d and 0.7 for a metal's p."}, "notes": ["Our DFT code projects the states on free atoms' orbitals, made orthogonal by Löwdin's method, and our own script averages over energy, so counts and shares are approximate.", "A shell's centre is the mean energy of the middle 80% of its filled states, over all its element's atoms, and its marks are the means around their 10% and 90% points. Its count includes its share of the bonds, so a formally empty shell has one too.", "Energies are from the Fermi level, and states are counted down to −12 eV, or −17 for Sc 3d, As 4s and As 4p. A shell may have gaps between its marks, so its centre is a mean and needn't be a level. Weight in a distant band can pull a mark far out, and the centre too.", "Densities of states are of both spins, and are converged to about 5%, except beside narrow peaks and in dips. Those at the Fermi level are averaged over about 0.1 eV, so beside a steep edge they take in its tail.", "The rest of the states lies in shells that aren't named, such as most elements' outer s, or in no orbital, as between the atoms. Most metals' empty p shells aren't projected on, so their neighbours' counts and shares take in part of that weight.", "The d shell of Sc is wide enough to take in part of the neighbours' states, so its weight in the filled states and at the Fermi level can be too high.", "The remaining notes are on the crystal's structure and ground state.", "r²SCAN can give a metal moments that are too large, or that the real one lacks, and can choose the wrong order."], "caution": "The crystal's structure or ground state is in some doubt; see the notes after the results.", "structure": {"cell": {"a": 3.754, "c": 18.645}, "sites": [["Sc", "4e", 0, 0, 0.1206], ["Ni", "4d", 0, 0.5, 0.25], ["As", "4c", 0, 0.5, 0], ["As", "4e", 0, 0, 0.3295]], "relaxed_in": "r²SCAN", "starting_structure": "a calculated one from the Alexandria database"}, "values": {"filled_shells": {"Sc 3d": {"electrons_per_atom": 1.9, "centre_eV": -2.63, "lower_mark_eV": -8.2, "upper_mark_eV": -0.4}, "Ni 3d": {"electrons_per_atom": 8.8, "centre_eV": -2.46, "lower_mark_eV": -4.3, "upper_mark_eV": -1.1}, "As 4s": {"electrons_per_atom": 1.7, "centre_eV": -11.51, "lower_mark_eV": -13.5, "upper_mark_eV": -5.8}, "As 4p": {"electrons_per_atom": 3.7, "centre_eV": -3.94, "lower_mark_eV": -7.1, "upper_mark_eV": -1.1}}, "states_at_the_fermi_level_per_eV_per_atom": 0.51, "mean_states_per_eV_per_atom_in_ranges_from_the_fermi_level": {"−1.5 to 0 eV": 0.59, "−0.3 to 0 eV": 0.41, "0 to 0.3 eV": 0.75, "0 to 1.5 eV": 0.37}, "shares_at_the_fermi_level_percent": {"Ni 3d": 43, "As 4p": 29, "Sc 3d": 23, "As 4s": 2, "the rest": 3}, "states_at_the_fermi_level_per_eV_per_atom_of_its_element": {"Sc 3d": 0.46, "Ni 3d": 0.88, "As 4s": 0.024, "As 4p": 0.29}}, "ground_state": {"method": "r²SCAN", "program": "our DFT code", "energy_above_hull_meV_per_atom": 140, "magnetic_order": "antiferromagnetic", "kind_of_order_is_decided_in_this_method": false}, "notes_on_the_results": {"notes": ["Within 1.5 eV of the Fermi level the density of states, per eV and atom and averaged over about 0.1 eV, is highest (1.02) at the lower end of that range. Within 1.5 eV of the Fermi level it is lowest (0.16) at +0.80 eV.", "The remaining notes are on the crystal's structure and ground state.", "The magnetic order is undecided, since the lowest states are too close to rank with confidence."]}, "run_times": {"this_property": ["Our DFT code, r²SCAN single point with density of states (16 atoms, 300 k-points, 1,296-point k-mesh for the density of states, spin-polarised): 52 s on 16 vCPUs (Intel Xeon)."]}}